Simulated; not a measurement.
{"formula": "La3Mg2Al", "space_group": "P4/mmm", "property": "Bader charges", "method": {"name": "r²SCAN, with Bader's analysis of the density", "program": "our DFT code", "known_error": "In our tests on over 100 crystals, our DFT code's and VASP's mean charges of an element differed by 0.01 e in the median, and by about 0.3 e at most, in perchlorates, where our DFT code's match a calculation with all the electrons."}, "notes": ["Sites are numbered by element in the order of the structure's list, and are given only where an element's atoms differ by 0.05 e or more.", "A Bader charge is not an oxidation state: in a salt it's usually smaller, and in an alloy it also counts how the atoms share the space.", "Our own script averages the atoms' charges, and gives any maximum of the density on a bond between two like atoms of a non-metal or metalloid to those atoms.", "Electrons between the atoms, as in an electride, count as an atom's unless the density has a maximum there."], "caution": "The crystal's structure or ground state is in some doubt; see the notes after the results.", "values": {"mean_charges_e": {"La": 0.83, "Mg": -0.54, "Al": -1.41}, "charges_of_unlike_sites_e": {"La1": 0.65, "La2": 0.92}, "mean_basin_volumes_Å3": {"La": 30.0, "Mg": 29.3, "Al": 33.2}}, "structure": {"cell": {"a": 3.876, "c": 12.092}, "sites": [["La", "1a", 0, 0, 0], ["La", "2g", 0, 0, 0.3486], ["Mg", "2h", 0.5, 0.5, 0.1705], ["Al", "1d", 0.5, 0.5, 0.5]], "relaxed_in": "r²SCAN", "starting_structure": "a calculated one from the Alexandria database"}, "ground_state": {"method": "r²SCAN", "program": "our DFT code", "energy_above_hull_meV_per_atom": 29, "magnetic_order": "antiferromagnetic", "kind_of_order_is_decided_in_this_method": false}, "notes_on_the_results": {"notes": ["The remaining notes are on the crystal's structure and ground state.", "The magnetic order is undecided, since the lowest states are too close to rank with confidence. DFT often gives a metal weak moments that the real one lacks, so this one's may not be real."]}, "run_times": {"this_property": ["Our DFT code, r²SCAN single point with Bader charges (12 atoms, 242 k-points, spin-polarised): 54 s on 16 vCPUs (AMD EPYC)."]}}